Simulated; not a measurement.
{"formula": "C7H7N5", "space_group": "P2_1/c", "property": "band gap", "method": {"name": "HSE06, without phonons or spin–orbit coupling, but for the values that name the coupling", "program": "dft", "known_error": ""}, "notes": ["HSE06's band edges were sought on its k-mesh, at points where the ground state's bands lie at or near their edges, and where its own levels pointed to a narrower gap. So a place that symmetry doesn't fix is usually taken from those bands, and is only rough.", "Coordinates of k are in the reciprocal axes of the conventional cell."], "values": {"band_gap_eV": 3.49, "gap_type": "indirect", "valence_top_at": "near k = (0.5, 0.33, 0)", "conduction_bottom_at": "Γ", "least_direct_gap_eV": 3.53, "least_direct_gap_at": "Γ", "band_gap_with_spin_orbit_eV": 3.48}, "structure": {"cell": {"a": 7.129, "b": 7.827, "c": 14.669, "beta": 117.27}, "sites": [["C", "4e", 0.0417, 0.1139, 0.135], ["C", "4e", 0.1067, 0.6459, 0.9132], ["C", "4e", 0.2236, 0.5036, 0.9789], ["C", "4e", 0.3091, 0.5155, 0.0854], ["C", "4e", 0.354, 0.2313, 0.9909], ["C", "4e", 0.421, 0.1218, 0.645], ["C", "4e", 0.4461, 0.233, 0.0972], ["H", "4e", 0.0919, 0.6054, 0.5749], ["H", "4e", 0.1269, 0.1658, 0.2944], ["H", "4e", 0.1324, 0.611, 0.7016], ["H", "4e", 0.2869, 0.6315, 0.1195], ["H", "4e", 0.3667, 0.1196, 0.95], ["H", "4e", 0.489, 0.1148, 0.7278], ["H", "4e", 0.467, 0.6229, 0.3591], ["N", "4e", 0.036, 0.643, 0.8125], ["N", "4e", 0.0603, 0.2027, 0.2176], ["N", "4e", 0.0637, 0.7069, 0.4496], ["N", "4e", 0.1281, 0.542, 0.642], ["N", "4e", 0.2451, 0.1378, 0.4325]], "relaxed_in": "r²SCAN+rVV10", "starting_structure": "a measured one from the Crystallography Open Database"}, "ground_state": {"method": "r²SCAN+rVV10", "program": "dft", "energy_above_hull_meV_per_atom": 174, "band_gap_eV": 2.65, "magnetic_order": "none"}, "notes_on_the_results": {"notes": ["The gap with spin–orbit coupling is HSE06's, less the 0.01 eV that the coupling takes from the gap in r²SCAN on this structure.", "The remaining notes are on the crystal's structure and ground state.", "Its volume ends 6% smaller than in the measured structure from which it began. The calculation leaves out thermal and zero-point expansion."]}, "run_times": {"this_property": ["HSE06 single point with band energies (76 atoms, 18 k-points, bands at 7 k-points): 34 s on 32 vCPUs (AMD EPYC).", "r²SCAN single point, 2 runs (76 atoms): 8 s (18 k-points) and 26 s (75 k-points) on 16 vCPUs.", "r²SCAN single point with band energies, 3 runs (76 atoms, 18 k-points): from 11 s (bands at 20 k-points) to 42 s (bands at 15 k-points) on 16 vCPUs, summing to 69 s.", "r²SCAN+SOC single point with band energies (76 atoms, 18 k-points, with a search for the band edges over many further k-points): 63 s on 16 vCPUs (Intel Xeon).", "Together these used 62 vCPU-minutes.", "Of these, the runs added for a study of the band edges with spin–orbit coupling (methods run: r²SCAN, r²SCAN+SOC) used 44 vCPU-minutes.", "A calculation may also rest on runs that weren't added for it."]}}